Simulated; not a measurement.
{"formula": "Ba4GeI4", "space_group": "C2/m", "property": "orbital make-up of the electronic states", "method": {"name": "r²SCAN+rVV10, with Löwdin's projections of the states", "program": "our DFT code", "known_error": "In our tests on 61 crystals, our DFT code and VASP agreed within 0.05 eV on a centre and 1 point on a share nine times in ten, but another choice of orbitals often changes a share by 10 to 60% of itself, and typically moves a centre by 0.1 eV, or by 0.3 for an early metal's d and 0.7 for a metal's p."}, "notes": ["Our DFT code projects the states on free atoms' orbitals, made orthogonal by Löwdin's method, and our own script averages over energy, so counts and shares are approximate.", "A shell's centre is the mean energy of the middle 80% of its filled states, over all its element's atoms, and its marks are the means around their 10% and 90% points. Its count includes its share of the bonds, so a formally empty shell has one too.", "Energies are from the valence-band top, and states are counted down to −17 eV. A shell may have gaps between its marks, so its centre is a mean and needn't be a level. Weight in a distant band can pull a mark far out, and the centre too.", "The shares of the highest filled and the lowest empty state are means over any states that are degenerate with them. Those within 0.3 eV can differ, since a flatter band nearby can outweigh that state.", "The rest of the states lies in shells that aren't named, such as most elements' outer s, or in no orbital, as between the atoms. Most metals' empty p shells aren't projected on, so their neighbours' counts and shares take in part of that weight.", "The empty d shell of Ba is projected on for the shares, and not for the counts.", "The d shell of Ba is wide enough to take in part of the neighbours' states, so its weight in the filled states can be too high.", "These states are calculated without spin–orbit coupling, which would split Ba 5p and I 5p."], "caution": "The crystal's structure or ground state is in some doubt; see the notes after the results.", "values": {"filled_shells": {"Ba 5p": {"electrons_per_atom": 6.0, "centre_eV": -14.13, "lower_mark_eV": -14.8, "upper_mark_eV": -13.6}, "Ge 4s": {"electrons_per_atom": 1.7, "centre_eV": -6.6, "lower_mark_eV": -7.1, "upper_mark_eV": -6.4}, "Ge 4p": {"electrons_per_atom": 4.5, "centre_eV": -0.38, "lower_mark_eV": -1.4, "upper_mark_eV": -0.1}, "I 5p": {"electrons_per_atom": 5.7, "centre_eV": -4.18, "lower_mark_eV": -4.7, "upper_mark_eV": -3.7}}, "shares_within_0.3_eV_of_the_valence_band_top_percent": {"Ge 4p": 56, "Ba 5d": 37, "I 5p": 1, "the rest": 6}, "shares_within_0.3_eV_of_the_conduction_band_bottom_percent": {"Ba 5d": 92, "I 5p": 2, "Ge 4p": 1, "the rest": 5}, "shares_of_the_highest_filled_state_percent": {"Ge 4p": 54, "Ba 5d": 43, "I 5p": 1, "the rest": 2}, "shares_of_the_lowest_empty_state_percent": {"Ba 5d": 93, "I 5p": 2, "the rest": 5}}, "structure": {"cell": {"a": 16.605, "b": 4.936, "c": 11.666, "beta": 118.39}, "sites": [["Ba", "4i", 0.1804, 0, 0.2781], ["Ba", "4i", 0.4176, 0, 0.1007], ["Ge", "2a", 0, 0, 0], ["I", "4i", 0.202, 0, 0.8028], ["I", "4i", 0.3916, 0, 0.578]], "relaxed_in": "r²SCAN+rVV10", "starting_structure": "a calculated one from the Alexandria database"}, "ground_state": {"method": "r²SCAN+rVV10", "program": "our DFT code", "energy_above_hull_meV_per_atom": 18, "magnetic_order": "none"}, "notes_on_the_results": {"notes": ["The highest energy at which Ba 5p holds most of the states is −13.48 eV, and the next band begins 6.75 eV above that.", "The remaining notes are on the crystal's structure and ground state.", "In r²SCAN+rVV10, a gap as narrow as this crystal's is often half the real one, or less."]}, "run_times": {"this_property": ["Our DFT code, r²SCAN+rVV10 single point with density of states, 2 runs (9 atoms, 7×7×7 k-mesh, 12×12×12 k-mesh for the density of states): 2.8 to 2.9 min each on 16 vCPUs (Intel Xeon).", "Of these, the runs added for the analysis of the shells (methods run: r²SCAN+rVV10) used 46 vCPU-minutes.", "Of these, the runs added for the analysis of the band edges (methods run: r²SCAN+rVV10) used 45 vCPU-minutes.", "A calculation may also rest on runs that weren't added for it."]}}